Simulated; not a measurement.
{"formula": "La4CoSb2", "space_group": "I4/mmm", "property": "plasma frequency and Fermi velocity", "method": {"name": "r²SCAN+rVV10", "program": "The DFT code and BoltzTraP2 26.3.1", "known_error": "In our tests on 28 metals, its plasma frequencies missed the measured ones by 13% in the median and were mostly too high, most of all in the magnets Fe and FeSn, at 1.7 and 2.6 times the measured."}, "notes": ["BoltzTraP2 interpolated the bands from 638 irreducible k-points. The sums over the Fermi surface are at 300 K, without spin–orbit coupling. The plasma frequency is Drude's, unscreened. All electrons are taken to have one mean free path λ, which isn't calculated. Correlations that make electrons heavier are left out.", "The remaining notes are on the crystal's structure and ground state.", "r²SCAN puts the magnetic metals Cr, Fe and Co too low in energy beside many of their compounds, so one that has been made can seem unstable, most of all where that element is among its competing phases."], "values": {"plasma_frequency_eV": 2.52, "rms_fermi_velocity_1e5_m_per_s": 3.26, "resistivity_times_mean_free_path_1e-16_ohm_m2": 28.7, "lowest_plasma_frequency_eV": 2.49, "highest_plasma_frequency_eV": 2.57, "resistivity_times_mean_free_path_along_best_axis_1e-16_ohm_m2": 24.6, "resistivity_times_mean_free_path_along_worst_axis_1e-16_ohm_m2": 31.3}, "structure": {"cell": {"a": 4.936, "c": 17.649}, "sites": [["La", "4c", 0, 0.5, 0], ["La", "4e", 0, 0, 0.1717], ["Co", "2a", 0, 0, 0], ["Sb", "4e", 0, 0, 0.3583]], "relaxed_in": "r²SCAN+rVV10", "starting_structure": "a calculated one from the Alexandria database"}, "ground_state": {"method": "r²SCAN+rVV10", "program": "dft", "energy_above_hull_meV_per_atom": 47, "magnetic_order": "none"}, "notes_on_the_results": {"notes": ["The plasma frequency is 2.49 eV in the ab plane and 2.57 along c, with a root mean square of 2.52. On their own k-mesh, these sums have 0.70 states per eV and atom at the Fermi level.", "The resistivity times λ is 31.3 × 10⁻¹⁶ Ω m² in the ab plane and 24.6 along c, with a harmonic mean of 28.7."]}, "run_times": {"this_property": ["r²SCAN+rVV10 single point with band energies (7 atoms, 243 k-points, bands at 46 k-points): 20 s on 4 vCPUs (AMD EPYC).", "r²SCAN+rVV10 single point with band energies, 6 runs (7 atoms, 243 k-points): from 9 s (bands at 108 k-points) to 20 s (bands at 638 k-points) on 16 vCPUs (AMD EPYC), summing to 80 s.", "BoltzTraP2, band interpolation and Boltzmann transport, 4 runs (7 atoms, 4 bands): from 2 s (46 irreducible k-points) to 5 s (638 irreducible k-points) on 4 vCPUs (AMD EPYC), summing to 12 s.", "Together these used 23 vCPU-minutes."]}}